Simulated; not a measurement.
{"formula": "Ag3Te2S", "space_group": "Cmcm", "property": "relaxed structure and formation energy", "method": {"name": "r²SCAN+rVV10", "program": "dft", "known_error": "On compounds with a large volume per atom in our tests, it missed measured formation enthalpies by 0.06 eV per atom and volumes by 1.7% on average. Its competing phases and elements may have used any of our builds. Put on one zero, their energies agreed within 0.13 meV per atom in nine of ten, but about one magnetic run in fifty ended in another state."}, "notes": ["A learned potential took the relaxation's first steps, and DFT finished it. No distortion of lower symmetry was looked for, except any that an order of spins or orbitals brings, so the crystal may be unstable against one.", "The values with spin–orbit coupling rest on a further run, with no atom moved. All the others leave it out.", "The hull is built from a list of measured and predicted phases of these elements, in the same method. Most of those were relaxed by a learned potential and then loosely by DFT, which in a few left the potential's cell as it was.", "In our tests the cohesive energies of 22 transition metals missed by 0.4 eV per atom on average, and a compound carries its elements' errors in proportion.", "The states at the Fermi level are averaged over about 0.1 eV.", "A label such as Ag1 counts that element's sites, in the structure's order.", "The formation energy is relative to fcc Ag, trigonal Te and orthorhombic S₈.", "Our list of phases has no other structure of this formula, so none was compared."], "structure": {"cell": {"a": 4.19, "b": 7.95, "c": 19.044}, "sites": [["Ag", "4c", 0, 0.0645, 0.25], ["Ag", "8f", 0, 0.1536, 0.6261], ["Te", "8f", 0, 0.4781, 0.5706], ["S", "4c", 0, 0.7419, 0.25]], "relaxed_in": "r²SCAN+rVV10", "before_relaxation": {"source": "a calculated one, made by putting other elements into a structure from the Materials Project or the Crystallography Open Database and relaxing it with the learned potential PET-OMat", "space_group": "Cmcm", "cell": {"a": 4.377, "b": 7.909, "c": 19.14}, "sites": [["Ag", "4c", 0, 0.0752, 0.25], ["Ag", "8f", 0, 0.1527, 0.6254], ["Te", "8f", 0, 0.4837, 0.5715], ["S", "4c", 0, 0.7422, 0.25]]}}, "values": {"formation_energy_eV_per_atom": -0.023, "energy_above_hull_meV_per_atom": 53, "cohesive_energy_eV_per_atom": 2.96, "band_gap_eV": 0.0, "states_at_fermi_level_per_eV_per_atom": 0.29, "unenhanced_sommerfeld_coefficient_mJ_per_K2_per_mol_of_atoms": 0.68, "density_g_per_cm3": 6.4, "volume_Å3_per_atom": 26.43, "magnetic_order": "none", "formation_energy_with_spin_orbit_eV_per_atom": -0.021, "band_gap_with_spin_orbit_eV": 0.0, "states_at_fermi_level_with_spin_orbit_per_eV_per_atom": 0.29, "dimensions_of_bonding": 3, "is_polar": false, "nearest_neighbours_Å": {"Ag–S": 2.5, "Te–Te": 2.71}, "neighbours": {"Ag1": "3 S (2 at 2.53 and 1 at 2.56 Å) and 2 Ag at 2.93 Å [AgS₃, flat, with angles of 112 and 124°]", "Ag2": "1 S at 2.50 Å, 3 Te (2 at 2.73 and 1 at 2.79 Å) and 1 Ag at 2.93 Å [AgSTe₃, with angles of 93, 100, 109 and 122°]", "Te": "1 Te at 2.71 Å and 3 Ag (2 at 2.73 and 1 at 2.79 Å)", "S": "5 Ag (2 at 2.50, 2 at 2.53 and 1 at 2.56 Å)"}, "lowest_mixture_of_other_formulas": [{"formula": "Ag2Te", "space_group": "P2_1/c", "share_of_atoms": 0.583, "formation_energy_eV_per_atom": -0.081, "structure_is_from": "the Materials Project"}, {"formula": "Ag2TeS3", "space_group": "Cc", "share_of_atoms": 0.333, "formation_energy_eV_per_atom": -0.085, "structure_is_from": "the Materials Project"}, {"formula": "Te", "share_of_atoms": 0.083}], "energy_above_that_mixture_meV_per_atom": 53}, "notes_on_the_results": {"notes": ["Through its 3 S, Ag1 shares corners with 12 Ag (Ag–S–Ag 71 to 124°). Through its 3 Te and 1 S, Ag2 shares corners with 10 Ag (Ag–S/Te–Ag 71 to 141°).", "No lower state came from starting with parallel spins.", "Its electrons could fill whole bands, but these overlap the next by at least 1.90 eV."]}, "run_times": {"relaxation_and_ground_state": ["r²SCAN+rVV10 single point, 5 runs (12 atoms): from 13 s (120 k-points, light settings) to 47 s (320 k-points) on 4 vCPUs, summing to 2.4 min.", "r²SCAN+rVV10 relaxation (12 atoms, 120 k-points, 6 steps): 48 s on 4 vCPUs (Intel Xeon Platinum 8488C).", "r²SCAN+rVV10 single point with band energies (12 atoms, 160 k-points, bands at 196 k-points): 3 s on one H100 GPU.", "r²SCAN+rVV10 single point with density of states (12 atoms, 60 k-points, 480-point k-mesh for the density of states): 18 s on 4 vCPUs (AMD EPYC 9R45).", "r²SCAN+rVV10+SOC single point with density of states (12 atoms, 60 k-points, 480-point k-mesh for the density of states): 46 s on 16 vCPUs (AMD EPYC).", "Together these used 26 vCPU-minutes and 3 s of an H100."]}}